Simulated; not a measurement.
{"material": "amorphous Si₇₄Sr₂₆ oxide", "family": "silicate glasses and oxynitrides", "design": {"base": "Si", "second": "Sr", "second_percent": 26, "third": null, "third_percent": 0, "fourth": null, "fourth_percent": 0, "nitrogen": 0}, "nominal_atomic_percent": {"O": 63.5, "Si": 27.01, "Sr": 9.49}, "method": "One cell of this glass, which learned potentials quenched from the melt and DFT then relaxed. One cell's values scatter about the glass's. Springs kept the hot anions from pairing. So fast a quench leaves more disorder than a real glass has, and the composition may really crystallise or unmix. VASP then calculated the cells in r²SCAN+rVV10 at one k-point, without spin. A cell counts as relaxed if no force is over 0.15 eV/Å. A learned potential proposes how the ions follow a strain or a field, and directions in which it slides are pinned. That can leave one cell's modulus a fifth too high. The moduli are Voigt's averages, an upper bound. Neighbours are counted within 1.32 times the cation's usual distance to its three nearest anions, and their means are over the cations. The mean bond length averages each kind of bond's median. The formation energy is from the elements' crystals and molecules, whose runs had their own cutoff and k-meshes, with no correction. The electrons' responses are plain r²SCAN's. The spectrum is of independent electrons on a finer mesh, with the empty bands raised by HSE06's shift. Tauc's line is fitted where α is 30,000 to 200,000 per cm, and no gap is given where it ends well below the cells' lowest transitions. The index is at 633 nm, from ε∞ in a finite field, with that spectrum's dispersion.", "check_against_measurements": {"summary": "Against measurements on dense films and bulk glasses of oxides and oxynitrides, this method's mean error, and its root-mean-square error in a change, were: density 1% low and 5% (45 cases); Young's modulus 18% low and 21% (29 cases); index 1% high and 3% (34 cases); dielectric constant κ 3% low and 37% (76 cases); Tauc gap 13% low and 23% (31 cases, and 1 with no value). Over amorphous materials of all sorts, they were 1% high and 2% for 50 bond lengths, and 1% high and 13% for 53 coordination numbers. No formation energy or thermal conductivity was compared.", "properties": {"density": {"bar": "met", "least_change_taken_as_resolved": "12%"}, "Young's modulus": {"bar": "missed, with an error in a change of 21% (23% among films), against a bar of 11% and 64% for predicting no change", "least_change_taken_as_resolved": "26%"}, "refractive index": {"bar": "missed, with an error in a change of 4.1% among films, against a bar of 3.5% and 19% for predicting no change", "least_change_taken_as_resolved": "7%"}, "dielectric constant κ": {"bar": "missed, with an error in a change of 37% (45% among films), against a bar of 15% and 90% for predicting no change", "least_change_taken_as_resolved": "57%"}, "Tauc gap": {"bar": "missed, with an error in a change of 23%, against a bar of 9% and 39% for predicting no change", "least_change_taken_as_resolved": "26%"}, "mean bond length": {"bar": "missed, with an error in a change of 2.7% among films, against a bar of 2% and 22% for predicting no change", "least_change_taken_as_resolved": "4%"}, "mean coordination number": {"bar": "missed, with an error in a change of 13% (15% among films), against a bar of 10% and 69% for predicting no change", "least_change_taken_as_resolved": "17%"}}}, "atoms_in_the_cell": {"O": 63, "Si": 27, "Sr": 9}, "density_g_per_cm3": 2.868, "youngs_modulus_gpa": 58.642, "mean_coordination": 4.639, "mean_bond_length_angstrom": 1.964, "formation_energy_ev_per_atom": -3.067, "static_dielectric_constant": 6.321, "refractive_index": 1.545, "tauc_gap_ev": 6.443, "bulk_modulus_gpa": 33.546, "shear_modulus_gpa": 24.259, "electronic_dielectric_constant": 2.355, "hse06_gap_between_levels_at_gamma_ev": 5.232, "failures": [], "structure_from_the_learned_potential": {"cubic_cell_side_angstrom": 11.458, "positions_angstrom": {"O": [[3.571, 2.445, 6.161], [9.907, 2.448, 11.366], [5.337, 6.075, 9.835], [1.508, 0.63, 10.41], [0.592, 9.63, 10.86], [10.669, 10.679, 5.824], [9.007, 1.293, 5.509], [8.724, 10.92, 10.677], [8.286, 4.24, 0.84], [10.65, 4.959, 0.019], [8.56, 0.799, 1.636], [0.246, 4.908, 8.626], [4.953, 10.576, 1.481], [5.114, 3.851, 8.406], [1.207, 6.397, 0.336], [9.771, 6.582, 8.277], [9.334, 0.159, 7.987], [1.539, 2.08, 2.291], [10.21, 9.443, 9.034], [3.218, 4.856, 5.309], [7.902, 6.726, 10.143], [5.632, 10.618, 7.176], [5.881, 3.617, 1.532], [10.478, 2.148, 2.525], [6.819, 6.192, 5.286], [0.397, 0.167, 3.715], [3.368, 0.397, 3.208], [4.411, 9.153, 8.736], [3.233, 9.236, 3.084], [6.399, 6.172, 0.767], [5.649, 3.868, 4.871], [3.178, 2.369, 9.475], [3.907, 1.978, 1.148], [11.107, 0.176, 0.789], [7.215, 5.065, 3.073], [3.685, 2.995, 3.53], [4.721, 6.019, 3.571], [5.01, 10.806, 10.2], [10.475, 7.626, 10.932], [0.615, 2.564, 4.765], [6.021, 8.414, 10.879], [3.408, 8.62, 11.17], [6.73, 8.188, 6.831], [3.081, 9.892, 5.834], [5.359, 1.139, 8.551], [5.011, 6.252, 7.245], [0.374, 6.42, 6.468], [2.018, 6.105, 3.191], [0.633, 7.655, 8.826], [2.179, 10.784, 1.186], [3.05, 7.499, 5.072], [8.839, 4.359, 9.677], [10.15, 9.473, 3.424], [3.115, 11.396, 8.323], [5.462, 2.643, 10.691], [7.461, 5.688, 7.768], [2.99, 5.505, 8.652], [10.386, 6.91, 1.893], [1.179, 1.665, 7.934], [0.987, 9.166, 4.488], [7.624, 9.756, 8.644], [8.044, 10.346, 6.092], [3.701, 4.513, 0.256]], "Si": [[8.547, 5.811, 8.961], [2.647, 9.043, 4.597], [9.417, 3.986, 11.154], [6.538, 6.618, 6.818], [0.372, 1.797, 3.413], [2.189, 1.115, 9.01], [11.176, 10.262, 4.324], [6.41, 6.869, 10.724], [6.984, 9.75, 7.159], [6.058, 5.305, 4.205], [4.05, 3.428, 5.05], [3.18, 6.094, 4.247], [11.367, 6.326, 8.0], [4.639, 3.283, 0.508], [3.53, 10.568, 2.13], [9.982, 1.339, 1.129], [9.265, 11.432, 6.351], [11.259, 8.591, 9.877], [11.098, 6.484, 0.537], [4.622, 9.19, 10.375], [8.976, 10.512, 9.157], [6.948, 4.829, 1.482], [3.116, 1.861, 2.553], [4.797, 2.473, 9.186], [4.56, 5.369, 8.576], [4.734, 10.975, 8.52], [1.046, 11.043, 0.082]], "Sr": [[8.182, 2.251, 3.687], [1.608, 4.359, 10.468], [2.094, 0.573, 5.927], [11.283, 7.003, 4.077], [3.346, 6.816, 1.175], [1.335, 3.827, 6.756], [6.555, 0.391, 0.194], [2.824, 7.88, 7.559], [9.544, 9.393, 1.143]]}}, "structure_relaxed_by_dft": {"cubic_cell_side_angstrom": 11.395, "positions_angstrom": {"O": [[3.577, 2.387, 6.15], [9.849, 2.401, 11.291], [5.249, 6.062, 9.791], [1.504, 0.617, 10.374], [0.583, 9.556, 10.833], [10.721, 10.59, 5.843], [9.079, 1.254, 5.43], [8.75, 10.938, 10.644], [8.216, 4.186, 0.803], [10.575, 4.925, 0.042], [8.495, 0.763, 1.663], [0.203, 4.868, 8.608], [4.988, 10.517, 1.464], [5.076, 3.856, 8.32], [1.169, 6.409, 0.322], [9.694, 6.551, 8.192], [9.356, 0.219, 7.95], [1.528, 2.075, 2.262], [10.165, 9.412, 8.968], [3.208, 4.801, 5.293], [7.832, 6.664, 10.055], [5.617, 10.562, 7.085], [5.836, 3.578, 1.541], [10.395, 2.156, 2.517], [6.73, 6.223, 5.232], [0.397, 0.185, 3.698], [3.367, 0.368, 3.19], [4.407, 9.109, 8.667], [3.287, 9.139, 3.043], [6.347, 6.139, 0.766], [5.641, 3.838, 4.861], [3.161, 2.358, 9.412], [3.886, 1.935, 1.117], [11.057, 0.162, 0.834], [7.19, 5.042, 3.054], [3.692, 2.953, 3.51], [4.671, 5.949, 3.512], [4.974, 10.78, 10.124], [10.344, 7.586, 10.875], [0.648, 2.585, 4.74], [5.996, 8.39, 10.819], [3.378, 8.616, 11.109], [6.787, 8.142, 6.877], [3.061, 9.833, 5.793], [5.344, 1.144, 8.461], [4.953, 6.272, 7.207], [0.428, 6.398, 6.453], [1.966, 6.037, 3.173], [0.62, 7.6, 8.812], [2.187, 10.703, 1.197], [3.043, 7.433, 5.036], [8.798, 4.303, 9.589], [10.052, 9.447, 3.446], [3.085, 11.33, 8.261], [5.446, 2.663, 10.604], [7.395, 5.599, 7.69], [2.921, 5.466, 8.588], [10.28, 6.887, 1.901], [1.133, 1.649, 7.905], [1.01, 9.103, 4.38], [7.576, 9.828, 8.644], [8.087, 10.275, 6.086], [3.662, 4.491, 0.268]], "Si": [[8.487, 5.75, 8.877], [2.661, 8.973, 4.544], [9.363, 3.94, 11.073], [6.492, 6.594, 6.785], [0.358, 1.814, 3.396], [2.161, 1.104, 8.968], [11.14, 10.203, 4.299], [6.354, 6.834, 10.66], [6.99, 9.722, 7.138], [6.017, 5.276, 4.169], [4.043, 3.377, 5.037], [3.142, 6.024, 4.216], [11.299, 6.293, 7.972], [4.605, 3.259, 0.499], [3.555, 10.486, 2.105], [9.913, 1.312, 1.136], [9.312, 11.364, 6.325], [11.171, 8.541, 9.849], [10.995, 6.46, 0.544], [4.601, 9.167, 10.312], [8.975, 10.525, 9.122], [6.903, 4.792, 1.469], [3.1, 1.829, 2.531], [4.776, 2.475, 9.099], [4.496, 5.362, 8.515], [4.711, 10.916, 8.433], [1.041, 10.965, 0.111]], "Sr": [[8.045, 2.154, 3.689], [1.57, 4.336, 10.442], [2.029, 0.563, 5.897], [11.193, 6.94, 4.074], [3.303, 6.798, 1.164], [1.341, 3.818, 6.765], [6.549, 0.425, 0.151], [2.76, 7.858, 7.507], [9.391, 9.331, 1.205]]}}, "run_times": ["melt and quench on the learned potential PET-MAD-S 1.6 (with VASP's single points, to correct its pressure), 6 runs (99 to 101 atoms): 3,252 to 3,544 s each on 4 vCPUs (Intel Xeon).", "r²SCAN+rVV10 relaxation in VASP, 6 runs (99 to 101 atoms): 324 to 1,350 s each on 16 vCPUs (AMD EPYC).", "r²SCAN response to a field in VASP, 4 runs (99 to 101 atoms): 1,413 to 1,972 s each on 16 vCPUs (AMD EPYC).", "r²SCAN response to a field in VASP (again, by damped steps, as the Born charges had missed their sum rule), 3 runs (99 to 101 atoms): 1,005 to 2,810 s each on 16 vCPUs (AMD EPYC, Intel Xeon).", "r²SCAN+rVV10 force constants in VASP, 4 runs (99 to 101 atoms): 400 to 746 s each on 16 vCPUs (AMD EPYC, Intel Xeon).", "r²SCAN+rVV10 elastic constants in VASP, 6 runs (99 to 101 atoms): 628 to 1,229 s each on 16 vCPUs (AMD EPYC, Intel Xeon).", "HSE06 levels in VASP, 4 runs (99 to 101 atoms): 130 to 223 s each on 16 vCPUs (AMD EPYC).", "r²SCAN optical spectrum in VASP, 4 runs (99 to 101 atoms): 413 to 569 s each on 16 vCPUs (AMD EPYC, Intel Xeon)."]}